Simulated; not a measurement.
{"formula": "Sr3TbRhO6", "space_group": "R-3c", "property": "lattice thermal conductivity", "of": {"temperature_K": 600}, "method": {"name": "the phonons' Boltzmann equation with three-phonon, four-phonon and isotope scattering, and wave-like tunnelling between branches, on forces from r²SCAN", "program": "Our DFT code, phono3py 4.13 and FourPhonon 1.3, with our own scripts for the force constants", "known_error": "In our test of r²SCAN near 300 K on 7 crystals with such strongly damped phonons, it was typically a factor of 1.4 from the measured value, and mostly too low."}, "notes": ["The crystal is taken as perfectly ordered, and any mixing of its elements on one kind of site, as in a solid solution, would usually lower the conductivity, and greatly if their masses differ widely.", "The conductivity is a mean over directions, for the perfect lattice as it is at 0 K, whether or not that survives to this temperature.", "The force constants were fitted to the forces in 64 randomly displaced supercells, with Born charges found by perturbation theory in our DFT code with r²SCAN.", "The strongest bonds set the cubic forces' share, which says little of a loosely held atom.", "The carriers' medians are weighted by the heat that each mode carries, and that of the free path needn't be the product of the other two. These medians follow whichever modes still carry the heat, so more scattering can raise them.", "Branches are counted from the lowest at each wavevector.", "The phonons' mesh has 375 wavevectors, and a listed mode's share of the heat is that of all its equivalent wavevectors together. The modes nearest Γ also stand for the longer waves that the mesh misses, so their shares, and those of the lowest frequencies, depend on the mesh.", "Tunnelling between branches is in the conductivity, and is left out of the shares of the heat and of the medians.", "The 4f levels of Tb, which scatter phonons and hold heat in a real crystal, are left out.", "Wavevectors q are in the reciprocal axes of the conventional cell.", "Our tests of these vibrations against measurement had no crystal with a partly filled 4f shell in the core.", "The remaining notes are on the crystal's structure and ground state.", "Tb is calculated as trivalent, with its 4f electrons held in the core, so their moment and levels are left out. Its PAW file is pslibrary's, regenerated with an added f projector that was set by agreement with VASP.", "Tb's filled 4f level can really lie above the anions' bands, and narrow the gap greatly.", "The gap in r²SCAN is usually too narrow, unless a real 4f level lies inside it."], "caution": "Some of these results are doubtful; see the notes after them.", "values": {"conductivity_W_per_m_K": 2.7, "conductivity_by_axis_W_per_m_K": {"a": 2.2, "b": 2.2, "c": 3.8}, "isotopically_pure_conductivity_W_per_m_K": 2.7, "conductivity_in_100_nm_grains_W_per_m_K": 2.3, "conductivity_by_axis_within_one_100_nm_grain_W_per_m_K": {"a": 1.9, "b": 1.9, "c": 3.1}, "frequency_below_which_heat_is_carried_in_100_nm_grains_cm-1": {"50%": 77, "90%": 203}, "percent_of_heat_by_the_lowest_three_branches_in_100_nm_grains": 63, "lattice_thermal_diffusivity_mm2_per_s": 1.0, "isochoric_heat_capacity_MJ_per_m3_K": 2.76, "heat_carriers": {"median_free_path_nm": 13, "median_speed_km_per_s": 2.9, "median_lifetime_ps": 3.8, "percent_of_heat_capacity_that_carries_half_the_heat": 0.85}, "frequency_below_which_heat_is_carried_cm-1": {"50%": 66, "90%": 178}, "percent_of_heat_by_frequency_cm-1": {"0 to 50": 36, "50 to 100": 41, "100 to 150": 10, "150 to 200": 5, "200 to 250": 3, "250 to 300": 1, "over 300": 4}, "percent_of_heat_by_branch": {"1": 19, "2": 24, "3": 27, "4": 5, "5": 4, "6": 1, "7 to 66": 20}, "modes_that_carry_the_most_heat": [{"branch": 3, "at": "q = (1/5, 0, 0)", "equivalent_wavevectors": 6, "frequency_cm-1": 41, "speed_km_per_s": 5.2, "lifetime_ps": 11, "percent_of_heat": 5.2}, {"branch": 3, "at": "q = (0, 0, 1/5)", "equivalent_wavevectors": 2, "frequency_cm-1": 37, "speed_km_per_s": 6.2, "lifetime_ps": 29, "percent_of_heat": 5.2}, {"branch": 1, "at": "q = (1/5, 0, 0)", "equivalent_wavevectors": 6, "frequency_cm-1": 23, "speed_km_per_s": 2.9, "lifetime_ps": 19, "percent_of_heat": 3.0}, {"branch": 2, "at": "q = (1/5, 0, 0)", "equivalent_wavevectors": 6, "frequency_cm-1": 25, "speed_km_per_s": 3.2, "lifetime_ps": 15, "percent_of_heat": 2.9}, {"branch": 2, "at": "q = (0, 1/5, 1/5)", "equivalent_wavevectors": 6, "frequency_cm-1": 33, "speed_km_per_s": 3.3, "lifetime_ps": 17, "percent_of_heat": 2.7}, {"branch": 3, "at": "q = (0, 1/5, 1/5)", "equivalent_wavevectors": 6, "frequency_cm-1": 53, "speed_km_per_s": 5.4, "lifetime_ps": 6.3, "percent_of_heat": 2.7}, {"branch": 3, "at": "q = (1/5, 0, 1/5)", "equivalent_wavevectors": 6, "frequency_cm-1": 56, "speed_km_per_s": 5.5, "lifetime_ps": 5.7, "percent_of_heat": 2.6}, {"branch": 2, "at": "q = (1/5, 0, 1/5)", "equivalent_wavevectors": 6, "frequency_cm-1": 32, "speed_km_per_s": 3.2, "lifetime_ps": 16, "percent_of_heat": 2.5}], "heat_capacity_weighted_anharmonic_linewidth_percent_of_frequency": 4.0, "cubic_forces_at_classical_thermal_displacements_percent_of_harmonic": 21, "four_phonon_percent_of_heat_carrying_phonons_scattering": 8, "tunnelling_percent_of_conductivity": 19}, "structure": {"cell": {"a": 9.785, "c": 11.35}, "sites": [["Sr", "18e", 0.3695, 0, 0.25], ["Tb", "6a", 0, 0, 0.25], ["Rh", "6b", 0, 0, 0], ["O", "36f", 0.0226, 0.1796, 0.3884]], "relaxed_in": "r²SCAN", "starting_structure": "a calculated one from the Materials Project"}, "ground_state": {"method": "r²SCAN", "program": "our DFT code", "energy_above_hull_meV_per_atom": 0, "magnetic_order_without_4f_moments": "none"}, "notes_on_the_results": {"notes": ["The conductivity would be 8% higher without four-phonon scattering, and unchanged in the relaxation-time approximation.", "Our own correction for the longest sound waves, which phono3py's mesh samples poorly, gives 11% of the conductivity.", "The grains' walls are taken to scatter every phonon. The conductivity in grains includes 0.52 W/(m K) of tunnelling, which was calculated again with the walls' scattering added to the modes' widths. The values by axis within one grain include tunnelling.", "Tunnelling isn't calculated again for the mean values without four-phonon scattering and with one isotope of each element, but is held at 0.52 W/(m K).", "By the fitted force constants, the lowest optical mode at Γ is 94 cm⁻¹, moving the atoms mostly perpendicular to c, with 64% of its kinetic energy on Tb and 27% on Sr; and the lowest mode of the waves that double the cell, at q = (1/2, 0, 1/2), is 66 cm⁻¹, moving the atoms mostly perpendicular to c, with 40% of its kinetic energy on Sr, 35% on Tb, 14% on O and 11% on Rh. A mode can be low because its atoms are heavy, so these shares needn't show which atom is held most loosely.", "At 600 K its phonons are strongly damped. Heat then also shifts their frequencies, which is left out, and can change the value by a third or more.", "A separate calculation of its harmonic spectrum, by frozen waves, found no imaginary mode at its own wavevectors."]}, "run_times": {"this_property": ["Drawing of randomly displaced supercells: 2 s on 4 vCPUs (AMD EPYC).", "Our DFT code, r²SCAN single point, 56 runs: from 11 s (110 atoms, 2 k-points) to 38 s (110 atoms, 2×2×2 k-mesh) on 16 vCPUs (AMD EPYC), summing to 17 min.", "Our DFT code, r²SCAN single point, 12 runs (66 atoms, 4 k-points): 23 to 28 s each on 4 vCPUs (AMD EPYC), summing to 5.2 min.", "Our DFT code, r²SCAN DFPT permittivity and Born charges with their ground state (22 atoms, 54 k-points, 96-point k-mesh for the field's response in a reduced basis): 2.8 min on 16 vCPUs (AMD EPYC).", "phono3py and FourPhonon, phonon Boltzmann transport with three-phonon scattering and randomly sampled four-phonon processes, after a fit of force constants to given forces (22 atoms, 375 three-phonon q-points): 11 min on 16 vCPUs (AMD EPYC).", "Together these used 8.6 vCPU-hours."]}}